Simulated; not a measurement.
{"formula": "Ta6MoFe5", "space_group": "Cmmm", "property": "electric field gradients and quadrupole couplings", "method": {"name": "r²SCAN", "program": "dft", "known_error": "In our tests on 74 crystals, none a known magnet or with a U, 83 quadrupole couplings lay typically 10% from the measured ones, but small ones can be far off, and in four salts with nearly degenerate d orbitals Fe's Mössbauer splittings were mostly 1.6 to 3 times too large."}, "notes": ["The gradients are for atoms at rest. Vzz is the tensor's principal value of largest size. A coupling is the size of eQVzz/h, for the isotope's tabulated quadrupole moment Q (Stone, IAEA, INDC(NDS)-0833, 2021). A site's number counts its element's sites in the structure's order.", "Spin–orbit coupling is left out, which can move the gradients at and beside Ta. In our tests it moved some heavy elements' by next to nothing, and Bi's in Bi₂Se₃ by over half.", "The gradients are those of the magnetic state, whose order, uneven filling of the orbitals or slight distortion can give a site a gradient or an asymmetry that the structure's symmetry forbids. Where it makes a site's atoms differ, the largest is given. An NQR line leaves out the hyperfine field of that order, which would split it.", "The remaining notes are on the crystal's structure and ground state.", "r²SCAN puts the magnetic metals Cr, Fe and Co too low in energy beside many of their compounds, so one that has been made can seem unstable, most of all where that element is among its competing phases.", "r²SCAN can give a metal moments that are too large, or that the real one lacks, and can choose the wrong order."], "caution": "Some of these results are doubtful; see the notes after them.", "structure": {"cell": {"a": 4.392, "b": 13.154, "c": 6.121}, "sites": [["Ta", "4k", 0, 0, 0.255], ["Ta", "8n", 0, 0.3318, 0.2522], ["Mo", "2b", 0.5, 0, 0], ["Fe", "2c", 0.5, 0, 0.5], ["Fe", "4i", 0, 0.1685, 0], ["Fe", "4j", 0, 0.1676, 0.5]], "relaxed_in": "r²SCAN", "starting_structure": "a calculated one from the Alexandria database"}, "values": {"sites": {"Ta1": {"Vzz_1e21_V_per_m2": 3.96, "asymmetry": 0.85, "isotope": "181Ta", "quadrupole_coupling_size_MHz": 304, "highest_NQR_line_MHz": 60.0}, "Ta2": {"Vzz_1e21_V_per_m2": 2.55, "asymmetry": 0.63, "isotope": "181Ta", "quadrupole_coupling_size_MHz": 196, "highest_NQR_line_MHz": 40.2}, "Mo": {"Vzz_1e21_V_per_m2": -3.07, "asymmetry": 0.49, "Vzz_axis": "along c", "isotope": "95Mo", "quadrupole_coupling_size_MHz": 1.63, "highest_NQR_line_MHz": 0.469}, "Fe1": {"Vzz_1e21_V_per_m2": -2.14, "asymmetry": 0.14}, "Fe2": {"Vzz_1e21_V_per_m2": 0.09, "asymmetry": 0.11}, "Fe3": {"Vzz_1e21_V_per_m2": 0.13, "asymmetry": 0.93}}}, "ground_state": {"method": "r²SCAN", "program": "dft", "energy_above_hull_meV_per_atom": 61, "magnetic_order": "ferrimagnetic", "kind_of_order_is_decided_in_this_method": false}, "notes_on_the_results": {"notes": ["By Löwdin's projections, Mo's d orbitals hold 5.60 electrons, and dxy + dx²−y² − (dxz + dyz)/2 − dz² is −0.01, with z along the axis of Vzz. These counts move charge from anions to cations, so they compare only between sites with like neighbours, and to about 0.03 electron. A positive imbalance makes Vzz more positive, but uneven p orbitals, which aren't counted, often outweigh it.", "At Ta1, Ta2, Fe1, Fe2 and Fe3, a coarser mesh of k-points may change the gradient by up to a quarter, or by 0.04 × 10²¹ V/m² where it is small.", "Where the asymmetry is near 1, Vzz's sign and axis say little.", "The remaining notes are on the crystal's structure and ground state.", "The magnetic order is undecided, since the lowest states are too close to rank with confidence."]}, "run_times": {"this_property": ["r²SCAN single point with electric field gradients, 2 runs (12 atoms, spin-polarised): 23 s (480 k-points) and 53 s (1,050 k-points) on 16 vCPUs (AMD EPYC).", "r²SCAN single point (12 atoms, 480 k-points, spin-polarised): 27 s on 16 vCPUs (AMD EPYC).", "Together these used 27 vCPU-minutes."]}}